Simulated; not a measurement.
{"formula": "La4Al2S", "space_group": "C2/m", "property": "orbital make-up of the electronic states", "method": {"name": "r²SCAN, with Löwdin's projections of the states", "program": "our DFT code", "known_error": "In our tests on 61 crystals, our DFT code and VASP agreed within 0.05 eV on a centre and 1 point on a share nine times in ten, but another choice of orbitals often changes a share by 10 to 60% of itself, and typically moves a centre by 0.1 eV, or by 0.3 for an early metal's d and 0.7 for a metal's p."}, "notes": ["Our DFT code projects the states on free atoms' orbitals, made orthogonal by Löwdin's method, and our own script averages over energy, so counts and shares are approximate.", "A shell's centre is the mean energy of the middle 80% of its filled states, over all its element's atoms, and its marks are the means around their 10% and 90% points. Its count includes its share of the bonds, so a formally empty shell has one too.", "Energies are from the Fermi level, and states are counted down to −12 eV, or −17 for La 5d, Al 3p and S 3p. A shell may have gaps between its marks, so its centre is a mean and needn't be a level. Weight in a distant band can pull a mark far out, and the centre too.", "Densities of states are of both spins, and are converged to about 5%, except beside narrow peaks and in dips. Those at the Fermi level are averaged over about 0.1 eV, so beside a steep edge they take in its tail.", "The rest of the states lies in shells that aren't named, such as most elements' outer s, or in no orbital, as between the atoms. Most metals' empty p shells aren't projected on, so their neighbours' counts and shares take in part of that weight.", "The d shell of La is wide enough to take in part of the neighbours' states, so its weight in the filled states and at the Fermi level can be too high.", "The f shell of La is empty in the free atom, so its count is mixed in from other states, and its weight in the filled states and at the Fermi level depends much on the projection.", "The remaining notes are on the crystal's structure and ground state.", "r²SCAN can give a metal moments that are too large, or that the real one lacks, and can choose the wrong order."], "caution": "The crystal's structure or ground state is in some doubt; see the notes after the results.", "structure": {"cell": {"a": 13.039, "b": 4.425, "c": 9.062, "beta": 124.85}, "sites": [["La", "4i", 0.0939, 0, 0.3794], ["La", "4i", 0.3283, 0, 0.9158], ["Al", "4i", 0.3919, 0, 0.3374], ["S", "2a", 0, 0, 0]], "relaxed_in": "r²SCAN", "starting_structure": "a calculated one from the Alexandria database"}, "values": {"filled_shells": {"La 5d": {"electrons_per_atom": 2.1, "centre_eV": -1.56, "lower_mark_eV": -4.8, "upper_mark_eV": -0.2}, "La 4f": {"electrons_per_atom": 0.1, "centre_eV": -1.41, "lower_mark_eV": -4.4, "upper_mark_eV": -0.1}, "Al 3p": {"electrons_per_atom": 2.2, "centre_eV": -1.15, "lower_mark_eV": -3.3, "upper_mark_eV": -0.3}, "S 3p": {"electrons_per_atom": 4.4, "centre_eV": -4.37, "lower_mark_eV": -4.7, "upper_mark_eV": -3.5}}, "states_at_the_fermi_level_per_eV_per_atom": 0.76, "mean_states_per_eV_per_atom_in_ranges_from_the_fermi_level": {"−1.5 to 0 eV": 0.97, "−0.3 to 0 eV": 0.94, "0 to 0.3 eV": 0.79, "0 to 1.5 eV": 0.96}, "shares_at_the_fermi_level_percent": {"La 5d": 65, "Al 3p": 19, "La 4f": 6, "S 3p": 1, "the rest": 9}, "states_at_the_fermi_level_per_eV_per_atom_of_its_element": {"La 5d": 0.86, "La 4f": 0.08, "Al 3p": 0.51, "S 3p": 0.043}}, "ground_state": {"method": "r²SCAN", "program": "our DFT code", "energy_above_hull_meV_per_atom": 89, "magnetic_order": "ferromagnetic", "kind_of_order_is_decided_in_this_method": false}, "notes_on_the_results": {"notes": ["Within 1.5 eV of the Fermi level the density of states, per eV and atom and averaged over about 0.1 eV, is highest (1.54) at the upper end of that range. Within 1.5 eV of the Fermi level it is lowest (0.58) at −1.45 eV.", "The remaining notes are on the crystal's structure and ground state.", "The magnetic order is undecided, since a rougher run with opposed spins, which are slight within the atomic spheres, ended near or below parallel spins and wasn't followed up."]}, "run_times": {"this_property": ["Our DFT code, r²SCAN single point with density of states, 2 runs (7 atoms, 9×9×9 k-mesh, 17×17×17 k-mesh for the density of states, spin-polarised): 4.4 to 7.3 min each on 16 vCPUs (Intel Xeon)."]}}